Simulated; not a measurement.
{"formula": "Bi2Mo2O9", "space_group": "P2_1/c", "property": "the optical frequencies, with the atoms that move in each", "method": {"name": "lattice dynamics at Γ, starting from the crystal as relaxed in revPBE", "program": "our DFT code", "run_in": "revPBE", "as_run": ["Our DFT code calculated the vibrations at Γ by perturbation theory in revPBE, for the relaxed crystal."], "in_general": "The harmonic frequencies at the zone centre of the primitive cell are calculated in the ground state's own method and magnetic order, for a metal or an insulator. They leave out the longitudinal shift, anharmonicity and the rest of the zone, so they can't show that a crystal is stable. Against 15 or more crystals' measurements, r²SCAN's and HSE06's highest frequency was typically 2 or 3% off, more if soft. Our DFT code gives the force constants, or VASP the forces on displaced atoms, from which our own scripts take them. The scripts impose the crystal's symmetry and the acoustic sum rule, and find the modes."}, "notes": ["Our DFT code calculated the vibrations at Γ by perturbation theory in revPBE, for the relaxed crystal."], "values": {"lowest_optical_vibration_at_Γ_in_cm⁻¹": 24, "highest_vibration_at_Γ_without_the_longitudinal_shift_in_cm⁻¹": 913}, "structure": {"cell": {"a": 12.307, "b": 11.142, "c": 17.489, "beta": 134.79}, "sites": [["Bi", "4e", -0.0006, 0.1284, 0.2395], ["Bi", "4e", 0.3443, 0.605, 0.2543], ["Bi", "4e", 0.337, 0.6348, 0.61], ["Bi", "4e", 0.3708, 0.1198, 0.5998], ["Mo", "4e", 0.0052, 0.6266, 0.9221], ["Mo", "4e", 0.0145, 0.6274, 0.5957], ["Mo", "4e", 0.3255, 0.6222, 0.9201], ["Mo", "4e", 0.3376, 0.1299, 0.9239], ["O", "4e", 0.0695, 0.2456, 0.6718], ["O", "4e", 0.071, 0.5091, 0.8956], ["O", "4e", 0.0755, 0.0037, 0.8989], ["O", "4e", 0.0967, 0.7416, 0.6959], ["O", "4e", 0.1296, 0.1964, 0.0277], ["O", "4e", 0.1489, 0.0646, 0.6002], ["O", "4e", 0.1658, 0.5702, 0.6091], ["O", "4e", 0.1715, 0.6813, 0.0583], ["O", "4e", 0.2095, 0.5119, 0.819], ["O", "4e", 0.2142, 0.2506, 0.8925], ["O", "4e", 0.2196, 0.7466, 0.9055], ["O", "4e", 0.2322, 0.0067, 0.8327], ["O", "4e", 0.419, 0.5528, 0.0456], ["O", "4e", 0.4418, 0.0791, 0.0602], ["O", "4e", 0.4564, 0.6752, 0.9126], ["O", "4e", 0.4566, 0.1772, 0.9086], ["O", "4e", 0.4585, 0.7399, 0.7571], ["O", "4e", 0.4776, 0.0148, 0.7469]], "relaxed_in": "revPBE", "starting_structure": "a measured one from the Crystallography Open Database"}, "notes_on_the_results": {"notes": ["Optical vibrations at Γ in cm⁻¹, each with the element that has the largest share of its kinetic energy: 24 (72% Bi), 25 (73% Bi), 27 (83% Bi), 28 (69% Bi), 30 (80% Bi), 32 (70% Bi), 33 (71% Bi), 35 (77% Bi), 35 (88% Bi), 36 (82% Bi), 36 (67% Bi), 39 (65% Bi), 39 (72% Bi), 39 (53% Bi), 44 (43% Bi), 45 (36% Bi), 46 (55% Bi), 49 (55% Bi), 49 (69% Bi), 49 (65% Bi), 51 (62% Bi), 52 (60% Bi), 52 (46% Bi), 53 (65% Bi), 54 (70% Bi), 55 (55% Bi), 57 (63% Bi), 58 (45% Bi), 59 (75% Bi), 59 (61% Bi), 61 (63% Bi), 61 (53% Bi), 62 (37% Bi), 62 (51% Bi), 65 (48% Bi), 65 (41% Mo), 65 (61% Bi), 66 (53% Bi), 68 (37% Mo), 68 (44% Bi), 69 (52% Mo), 69 (56% Bi), 70 (49% Mo), 71 (38% Bi), 72 (37% Mo), 73 (64% Bi), 74 (37% Bi), 75 (43% Bi), 76 (72% Bi), 77 (45% Bi), 78 (39% Mo), 79 (53% Bi), 81 (44% Mo), 81 (44% Bi), 83 (49% Bi), 83 (44% Mo), 86 (38% Mo), 86 (45% Mo), 88 (39% O), 89 (65% Bi), 90 (40% Mo), 90 (47% Mo), 90 (46% Mo), 91 (50% Bi), 92 (44% Mo), 95 (50% O), 96 (55% Mo), 98 (62% O), 99 (42% Bi), 101 (38% O), 101 (40% O), 102 (42% O), 102 (45% Mo), 102 (51% Bi), 105 (53% O), 106 (40% Bi), 106 (46% O), 109 (45% O), 109 (47% O), 110 (36% Mo), 112 (39% O), 116 (40% O), 116 (48% O), 116 (62% O), 117 (37% Bi), 120 (37% O), 125 (47% O), 127 (41% O), 127 (47% O), 127 (46% O), 129 (42% O), 130 (66% O), 130 (70% O), 130 (63% O), 137 (48% O), 139 (58% O), 139 (51% O), 142 (66% O), 143 (57% O), 144 (63% O), 147 (57% O), 149 (69% O), 149 (88% O), 150 (78% O), 153 (67% O), 154 (71% O), 155 (84% O), 156 (85% O), 157 (84% O), 158 (65% O), 159 (76% O), 162 (91% O), 163 (77% O), 165 (90% O), 166 (85% O), 169 (81% O), 171 (87% O), 174 (92% O), 175 (87% O), 175 (88% O), 180 (92% O), 181 (91% O), 183 (80% O), 184 (81% O), 184 (87% O), 184 (89% O), 189 (91% O), 189 (95% O), 191 (89% O), 195 (83% O), 195 (83% O), 195 (88% O), 200 (78% O), 204 (87% O), 207 (87% O), 208 (80% O), 211 (92% O), 216 (87% O), 216 (94% O), 217 (90% O), 217 (89% O), 218 (89% O), 221 (85% O), 234 (91% O), 238 (90% O), 245 (88% O), 248 (88% O), 252 (88% O), 254 (90% O), 259 (86% O), 260 (88% O), 262 (89% O), 264 (86% O), 264 (87% O), 267 (89% O), 268 (87% O), 271 (92% O), 272 (88% O), 273 (84% O), 275 (92% O), 277 (95% O), 277 (92% O), 278 (93% O), 280 (95% O), 282 (85% O), 286 (90% O), 287 (98% O), 289 (86% O), 289 (96% O), 290 (95% O), 290 (89% O), 292 (87% O), 294 (97% O), 297 (93% O), 298 (96% O), 299 (94% O), 300 (97% O), 302 (93% O), 305 (88% O), 306 (92% O), 306 (95% O), 306 (92% O), 311 (94% O), 313 (95% O), 314 (96% O), 314 (92% O), 318 (98% O), 318 (94% O), 320 (97% O), 324 (96% O), 324 (94% O), 327 (96% O), 330 (94% O), 331 (92% O), 331 (94% O), 333 (95% O), 333 (92% O), 333 (93% O), 338 (91% O), 339 (97% O), 339 (91% O), 342 (95% O), 343 (92% O), 346 (96% O), 347 (95% O), 347 (96% O), 347 (96% O), 352 (94% O), 352 (94% O), 353 (93% O), 354 (96% O), 354 (92% O), 354 (94% O), 356 (92% O), 356 (94% O), 359 (96% O), 359 (96% O), 361 (92% O), 362 (96% O), 363 (87% O), 364 (97% O), 366 (92% O), 369 (90% O), 371 (91% O), 372 (89% O), 373 (87% O), 373 (89% O), 374 (90% O), 381 (88% O), 386 (95% O), 388 (98% O), 388 (97% O), 393 (98% O), 399 (98% O), 399 (98% O), 435 (92% O), 443 (92% O), 444 (92% O), 465 (93% O), 469 (94% O), 489 (94% O), 531 (98% O), 533 (98% O), 554 (97% O), 557 (97% O), 663 (76% O), 665 (77% O), 670 (76% O), 670 (78% O), 692 (76% O), 695 (77% O), 706 (75% O), 708 (77% O), 712 (77% O), 713 (78% O), 715 (78% O), 715 (77% O), 717 (78% O), 717 (76% O), 725 (78% O), 726 (78% O), 727 (79% O), 728 (77% O), 733 (79% O), 733 (79% O), 735 (77% O), 743 (78% O), 745 (78% O), 747 (77% O), 748 (77% O), 753 (77% O), 760 (79% O), 761 (80% O), 762 (80% O), 765 (78% O), 768 (79% O), 770 (80% O), 774 (79% O), 777 (80% O), 784 (83% O), 788 (83% O), 789 (82% O), 799 (82% O), 801 (84% O), 804 (83% O), 807 (87% O), 814 (88% O), 817 (86% O), 831 (87% O), 836 (89% O), 847 (91% O), 856 (93% O), 860 (92% O), 865 (97% O), 867 (96% O), 870 (97% O), 870 (97% O), 876 (97% O), 878 (95% O), 878 (91% O), 879 (90% O), 885 (93% O), 887 (92% O), 890 (91% O), 897 (89% O), 908 (90% O), 909 (90% O), 910 (89% O), 913 (88% O). In a polar crystal these are the transverse frequencies.", "Each element's frequency in cm⁻¹, if one of its atoms moved in every primitive cell, all in step, with the other atoms held, as a root mean square over sites and directions: Bi 105, Mo 385 and O 464. The root mean square of all the frequencies at Γ, with the three acoustic ones as zero, is 417 cm⁻¹."]}, "run_times": {"this_calculation": ["Our DFT code, revPBE DFPT Γ-point phonons with their ground state (104 atoms, 8 k-points): 26 min on 16 vCPUs (AMD EPYC)."]}}